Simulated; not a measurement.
{"formula": "AgScSnTe3", "space_group": "Cmcm", "property": "electric field gradients and quadrupole couplings", "method": {"name": "r²SCAN+rVV10", "program": "dft", "known_error": "In our tests on 74 crystals, 83 quadrupole couplings of various elements lay typically 10% from the measured ones, and within 25% four times in five, though small ones can be far off."}, "notes": ["The gradients are for atoms at rest. Vzz is the tensor's principal value of largest size. A coupling is the size of eQVzz/h, for the isotope's tabulated quadrupole moment Q (Stone, IAEA, INDC(NDS)-0833, 2021). A site's number counts its element's sites in the structure's order.", "Spin–orbit coupling is left out, which can move the gradients at and beside Sn and Te. In our tests it moved some heavy elements' by next to nothing, and Bi's in Bi₂Se₃ by over half.", "The remaining notes are on the crystal's structure and ground state.", "r²SCAN+rVV10 puts Cu's and Ag's filled d levels too high, so such a compound's gap is typically 0.6 to 1.1 eV too narrow, and can close.", "With spin–orbit coupling a gap in r²SCAN+rVV10 is usually too narrow, so it needn't be nearer the real one than the gap without."], "caution": "Some of these results are doubtful; see the notes after them.", "values": {"sites": {"Ag": {"Vzz_1e21_V_per_m2": 2.86, "asymmetry": 0.48}, "Sc": {"Vzz_1e21_V_per_m2": 1.47, "asymmetry": 0.82, "Vzz_axis": "at 71° to its shortest bond (to Te)", "isotope": "45Sc", "quadrupole_coupling_size_MHz": 7.83, "highest_NQR_line_MHz": 1.56}, "Sn": {"Vzz_1e21_V_per_m2": -4.24, "asymmetry": 0.27}, "Te1": {"Vzz_1e21_V_per_m2": -13.8, "asymmetry": 0.85}, "Te2": {"Vzz_1e21_V_per_m2": 9.59, "asymmetry": 0.19}}}, "structure": {"cell": {"a": 4.224, "b": 14.292, "c": 10.893}, "sites": [["Ag", "4c", 0, 0.471, 0.25], ["Sc", "4a", 0, 0, 0], ["Sn", "4c", 0, 0.7673, 0.25], ["Te", "4c", 0, 0.096, 0.25], ["Te", "8f", 0, 0.3575, 0.0485]], "relaxed_in": "r²SCAN+rVV10", "starting_structure": "a calculated one from the Open Quantum Materials Database"}, "ground_state": {"method": "r²SCAN+rVV10", "program": "dft", "energy_above_hull_meV_per_atom": 80, "magnetic_order": "none"}, "notes_on_the_results": {"notes": ["Where the asymmetry is near 1, Vzz's sign and axis say little."]}, "run_times": {"this_property": ["r²SCAN+rVV10 single point with electric field gradients (12 atoms, 144 k-points): 27 s on 4 vCPUs (AMD EPYC)."]}}